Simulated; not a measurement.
{"formula": "Ba2CaMoO6", "space_group": "Fm-3m", "property": "point defect", "of": {"defect": "O vacancy"}, "method": {"name": "HSE06 supercell at one k-point, with the atoms held where r²SCAN left them after a search in PBEsol, and corrected for its size", "program": "VASP 6.6.1, with our DFT code for the band gap and the permittivities, and pydefect 0.10.1 for the correction", "known_error": "Seven anion vacancies' levels were 0.5 eV from measured ones on average."}, "notes": ["Charges from +2 to 0 were calculated, in a supercell of 60 atoms whose images lie 10.3 Å apart. There, at one mean-value k-point, away from Γ, VASP relaxed six defect structures with PBEsol, and then, with r²SCAN, the best at each charge that the defect held. A relaxation stops, often at its first step in the second functional, once it is predicted to gain under 4 meV more in the first or 8 meV in the second, and that gain is counted. One that runs out of steps may have up to 50 meV left. The size correction (after Kumagai and Oba) uses a static permittivity of 37.", "In such a compound of Mo, HSE06's gap may be too wide as well as too narrow, and the levels' depths err with it.", "The remaining notes are on the crystal's structure and ground state.", "The gap in r²SCAN is typically 20 to 30% too narrow, by our tests."], "caution": "Some of these results are doubtful; see the notes after them.", "structure": {"cell": {"a": 8.391}, "sites": [["Ba", "8c", 0.25, 0.25, 0.25], ["Ca", "4a", 0, 0, 0], ["Mo", "4b", 0.5, 0.5, 0.5], ["O", "24e", 0.2712, 0, 0]], "relaxed_in": "r²SCAN", "starting_structure": "a measured one from the Crystallography Open Database"}, "values": {"host_band_gap_eV": 3.46, "stable_charges": null, "transition_levels": [{"charges": "+2/+1", "above_valence_band_eV": null, "below_conduction_band_eV": null}, {"charges": "+1/0", "above_valence_band_eV": null, "below_conduction_band_eV": null}]}, "ground_state": {"method": "r²SCAN", "program": "our DFT code", "energy_above_hull_meV_per_atom": 0, "magnetic_order": "none"}, "notes_on_the_results": {"notes": ["The perfect crystal gains by a distortion that a defect or a carrier set off in another calculation, so it is probably unstable at 0 K, and these numbers are for the undistorted form.", "VASP then ran HSE06 on two of the defect's structures and on the perfect cell, with the atoms held. Those are the states that were stable in r²SCAN or might become so, and the hybrid hasn't tested any other charge. The valence-band top is the perfect cell's highest level, moved by r²SCAN's step from its k-point to the true top, and the gap of 3.5 eV is HSE06's by our DFT code.", "As the Fermi level rises through the gap, the defect's charge seems to go from +2 to +1, then 0. (+2/+1) isn't settled: at a charge of +1, the study in r²SCAN, with self-interaction taken out, traps its electron, and the hybrid binds it less than that study does, and by under 0.6 eV if at all, on a structure from that study. (+1/0) isn't settled: at a charge of +1, the study in r²SCAN, with self-interaction taken out, traps its electron, and the hybrid binds it less than that study does, and by under 0.6 eV if at all, on a structure from that study. It isn't known whether the defect can turn negative.", "Counting from the valence-band top, the study from r²SCAN's energies, in the same gap, has (+2/+1) at 2.63 eV; (+1/0) not settled. That study's energy at a charge of +1 isn't plain r²SCAN's, whose self-interaction tends to spread a carrier. The trapped electron's energy is taken from its orbital, as calculated in the same structure without that carrier.", "At a charge of +2, its nearest Mo (at first 1.92 Å away) moves about 0.1 Å outwards, and its nearest Ca (at first 2.28 Å away) moves by under 0.05 Å on average.", "With self-interaction taken out, the study in r²SCAN traps an electron 0.82 eV from the conduction-band bottom, at a charge of +1. Methods can differ by half an eV or more on such a carrier, even on one structure.", "These further numbers aren't settled. A state at a charge of +1 isn't counted, since a carrier is bound less than in r²SCAN with its self-interaction taken out. If it is counted, then by HSE06's own states, at +2 and +1, (+2/+1) lies 0.37 eV below the conduction-band bottom."]}, "run_times": {"this_property": ["Our DFT code, r²SCAN single point (10 atoms, 4×4×4 k-mesh): 6 s on 4 vCPUs (AMD EPYC).", "Our DFT code, HSE06 single point (10 atoms, 4×4×4 k-mesh): 12 s on 16 vCPUs (AMD EPYC).", "Our DFT code, r²SCAN single point with band energies (10 atoms, 5×5×5 k-mesh, bands at 4 k-points): 8 s on 4 vCPUs (AMD EPYC).", "Our DFT code, r²SCAN DFPT Γ-point phonons, permittivity and Born charges with their ground state (10 atoms, 5×5×5 k-mesh, further k-points of its own for the field's response): 23 s on 16 vCPUs (AMD EPYC).", "pydefect, finite-size charge corrections, 10 runs: 2 s each on 4 vCPUs, summing to 20 s.", "Its runs, timed or not, include those on the perfect crystal, and the semilocal search for the defect's structures."]}}